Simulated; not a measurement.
{"formula": "Sc2Pt4GaAl", "space_group": "P-3m1", "property": "plasma frequency and Fermi velocity", "method": {"name": "r²SCAN", "program": "The DFT code and BoltzTraP2 26.3.1", "known_error": "In our tests on 28 metals, its plasma frequencies missed the measured ones by 13% in the median and were mostly too high, most of all in the magnets Fe and FeSn, at 1.7 and 2.6 times the measured."}, "notes": ["BoltzTraP2 interpolated the bands from 449 irreducible k-points. The sums over the Fermi surface are at 300 K, without spin–orbit coupling. The plasma frequency is Drude's, unscreened. All electrons are taken to have one mean free path λ, which isn't calculated. Correlations that make electrons heavier are left out."], "structure": {"cell": {"a": 4.247, "c": 8.71}, "sites": [["Sc", "2d", "1/3", "2/3", 0.2489], ["Pt", "2d", "1/3", "2/3", 0.5886], ["Pt", "2d", "1/3", "2/3", 0.9096], ["Ga", "1a", 0, 0, 0], ["Al", "1b", 0, 0, 0.5]], "relaxed_in": "r²SCAN", "starting_structure": "a calculated one from the Open Quantum Materials Database"}, "values": {"plasma_frequency_eV": 4.73, "rms_fermi_velocity_1e5_m_per_s": 4.76, "resistivity_times_mean_free_path_1e-16_ohm_m2": 12.4, "lowest_plasma_frequency_eV": 3.75, "highest_plasma_frequency_eV": 5.15, "resistivity_times_mean_free_path_along_best_axis_1e-16_ohm_m2": 10.7, "resistivity_times_mean_free_path_along_worst_axis_1e-16_ohm_m2": 17.8}, "ground_state": {"method": "r²SCAN", "program": "dft", "energy_above_hull_meV_per_atom": 15, "magnetic_order": "none"}, "notes_on_the_results": {"notes": ["The plasma frequency is 5.15 eV in the ab plane and 3.75 along c, with a root mean square of 4.73. On their own k-mesh, these sums have 0.64 states per eV and atom at the Fermi level.", "The resistivity times λ is 10.7 × 10⁻¹⁶ Ω m² in the ab plane and 17.8 along c, with a harmonic mean of 12.4."]}, "run_times": {"this_property": ["r²SCAN single point with band energies (8 atoms, 405 k-points, bands at 69 k-points): 16 s on 4 vCPUs (AMD EPYC).", "r²SCAN single point with band energies, 4 runs (8 atoms, 405 k-points): from 7 s (bands at 198 k-points) to 19 s (bands at 449 k-points) on 16 vCPUs, summing to 52 s.", "BoltzTraP2, band interpolation and Boltzmann transport, 3 runs (8 atoms, 5 bands): from 11 s (198 irreducible k-points) to 12 s (69 irreducible k-points) on 4 vCPUs, summing to 34 s.", "Together these used 17 vCPU-minutes."]}}